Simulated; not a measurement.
{"formula": "CuZn3", "space_group": "Pmmn", "property": "electric field gradients and quadrupole couplings", "method": {"name": "r²SCAN", "program": "dft", "known_error": "In our tests on 74 crystals, 83 quadrupole couplings of various elements lay typically 10% from the measured ones, and within 25% four times in five, though small ones can be far off."}, "notes": ["The gradients are for atoms at rest. Vzz is the tensor's principal value of largest size. A coupling is the size of eQVzz/h, for the isotope's tabulated quadrupole moment Q (Stone, IAEA, INDC(NDS)-0833, 2021). A site's number counts its element's sites in the structure's order."], "caution": "Some of these results are doubtful; see the notes after them.", "structure": {"origin_choice": 2, "cell": {"a": 4.232, "b": 5.346, "c": 4.643}, "sites": [["Cu", "2a", 0.25, 0.25, 0.169], ["Zn", "2b", 0.25, 0.75, 0.1564], ["Zn", "4e", 0.25, 0.0012, 0.6684]], "relaxed_in": "r²SCAN", "starting_structure": "a calculated one from the Open Quantum Materials Database"}, "values": {"sites": {"Cu": {"Vzz_1e21_V_per_m2": -0.21, "asymmetry": 0.43, "Vzz_axis": "along c", "isotope": "63Cu", "quadrupole_coupling_size_MHz": 1.11, "highest_NQR_line_MHz": 0.572}, "Zn1": {"Vzz_1e21_V_per_m2": 0.91, "asymmetry": 0.89, "isotope": "67Zn", "quadrupole_coupling_size_MHz": 2.68, "highest_NQR_line_MHz": 0.723}, "Zn2": {"Vzz_1e21_V_per_m2": 0.53, "asymmetry": 0.49, "isotope": "67Zn", "quadrupole_coupling_size_MHz": 1.58, "highest_NQR_line_MHz": 0.454}}}, "ground_state": {"method": "r²SCAN", "program": "dft", "energy_above_hull_meV_per_atom": 3, "magnetic_order": "none"}, "notes_on_the_results": {"notes": ["At Cu, a coarser mesh of k-points changes the gradient by 11%.", "By Löwdin's projections, Cu's d orbitals hold 9.82 electrons, and dxy + dx²−y² − (dxz + dyz)/2 − dz² is 0.00, with z along the axis of Vzz. These counts move charge from anions to cations, so they compare only between sites with like neighbours, and to about 0.03 electron. A positive imbalance makes Vzz more positive, but uneven p orbitals, which aren't counted, often outweigh it.", "At Zn1 and Zn2, a coarser mesh of k-points may change the gradient by up to a quarter, or by 0.04 × 10²¹ V/m² where it is small.", "Where the asymmetry is near 1, Vzz's sign and axis say little."]}, "run_times": {"this_property": ["r²SCAN single point with electric field gradients, 2 runs (8 atoms): 21 s (1,760 k-points) and 41 s (3,696 k-points) on 16 vCPUs (Intel Xeon).", "r²SCAN single point (8 atoms, 864 k-points): 49 s on 4 vCPUs (Intel Xeon).", "Together these used 20 vCPU-minutes."]}}